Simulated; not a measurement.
{"formula": "C4H7LiO2", "space_group": "P2_1/c", "property": "infrared spectrum", "method": {"name": "r²SCAN+rVV10, from the harmonic vibrations at Γ and the Born charges, with the response to a field in r²SCAN", "program": "dft", "known_error": "In our tests of r²SCAN on 200 measured infrared and Raman lines of 41 crystals, half of the frequencies were within 1.6% and nine in ten within 7%, soft ones worst, but no intensity was compared with a measurement."}, "notes": ["By symmetry, the optical modes are 42Ag + 42Bg, seen in Raman spectra alone; and 41Au + 40Bu, seen in infrared spectra alone.", "Only a few kinds of bond are examined in naming a mode's motion, so it may also stretch others.", "The lines are at their harmonic, transverse frequencies. Stability away from Γ wasn't calculated. Intensities are areas, averaged over directions and for a mole of the formula as it's written. A relative one has the largest as 100, and is null where symmetry forbids the line. Brackets give the direction of the field that is absorbed. Only the main shares of the kinetic energy are given.", "Harmonic stretches of bonds to H lie several per cent above the real ones.", "The remaining notes are on the crystal's structure and ground state.", "The gap in r²SCAN+rVV10 is typically 20 to 30% too narrow, by our tests."], "caution": "Some of these results are doubtful; see the notes after them.", "values": {"infrared_active_lines": 81, "strongest_line_cm-1": 1592, "its_intensity_km_per_mol": 596, "total_intensity_km_per_mol": 2604, "highest_polar_longitudinal_frequency_cm-1": 3095, "lines": [{"frequency_cm-1": 43, "symmetry": "Bg", "relative_intensity": null, "raman_active": true, "kinetic_energy": "C 47%, O 36%", "motion": "shifts C₄H₇O₂ groups"}, {"frequency_cm-1": 55, "symmetry": "Au (∥ b)", "relative_intensity": 0, "raman_active": false, "kinetic_energy": "C 56%, H 28%", "motion": "turns C₄H₇O₂ groups"}, {"frequency_cm-1": 62, "symmetry": "Bu (⊥ b)", "relative_intensity": 0, "raman_active": false, "kinetic_energy": "C 56%, O 23%, H 16%", "motion": "turns C₄H₇O₂ groups"}, {"frequency_cm-1": 65, "symmetry": "Au (∥ b)", "relative_intensity": 0, "raman_active": false, "kinetic_energy": "C 60%, H 20%, O 16%", "motion": "turns C₄H₇O₂ groups"}, {"frequency_cm-1": 65, "symmetry": "Ag", "relative_intensity": null, "raman_active": true, "kinetic_energy": "C 75%, H 22%"}, {"frequency_cm-1": 70, "symmetry": "Bg", "relative_intensity": null, "raman_active": true, "kinetic_energy": "C 46%, H 40%", "motion": "bends C₄H₇O₂ groups"}, {"frequency_cm-1": 77, "symmetry": "Bu (⊥ b)", "relative_intensity": 0, "raman_active": false, "kinetic_energy": "C 70%, H 19%"}, {"frequency_cm-1": 81, "symmetry": "Bg", "relative_intensity": null, "raman_active": true, "kinetic_energy": "C 68%, H 18%", "motion": "shifts C₄H₇O₂ groups"}, {"frequency_cm-1": 82, "symmetry": "Ag", "relative_intensity": null, "raman_active": true, "kinetic_energy": "C 58%, H 31%"}, {"frequency_cm-1": 92, "symmetry": "Ag", "relative_intensity": null, "raman_active": true, "kinetic_energy": "O 60%, C 32%"}, {"frequency_cm-1": 93, "symmetry": "Au (∥ b)", "relative_intensity": 0, "raman_active": false, "kinetic_energy": "O 48%, C 40%", "motion": "shifts C₄H₇O₂ groups"}, {"frequency_cm-1": 98, "symmetry": "Bg", "relative_intensity": null, "raman_active": true, "kinetic_energy": "C 44%, O 43%", "motion": "turns C₄H₇O₂ groups"}, {"frequency_cm-1": 112, "symmetry": "Ag", "relative_intensity": null, "raman_active": true, "kinetic_energy": "C 47%, H 43%"}, {"frequency_cm-1": 114, "symmetry": "Bu (⊥ b)", "relative_intensity": 0, "raman_active": false, "kinetic_energy": "C 35%, H 34%, O 28%"}, {"frequency_cm-1": 123, "symmetry": "Bu (⊥ b)", "relative_intensity": 0, "raman_active": false, "kinetic_energy": "C 39%, H 33%, O 27%"}, {"frequency_cm-1": 135, "symmetry": "Au (∥ b)", "relative_intensity": 0, "raman_active": false, "kinetic_energy": "C 63%, H 25%", "motion": "bends C₄H₇O₂ groups"}, {"frequency_cm-1": 141, "symmetry": "Ag", "relative_intensity": null, "raman_active": true, "kinetic_energy": "C 57%, O 30%", "motion": "shifts C₄H₇O₂ groups"}, {"frequency_cm-1": 142, "symmetry": "Au (∥ b)", "relative_intensity": 0, "raman_active": false, "kinetic_energy": "H 49%, C 46%"}, {"frequency_cm-1": 146, "symmetry": "Bg", "relative_intensity": null, "raman_active": true, "kinetic_energy": "C 65%, H 20%, O 15%"}, {"frequency_cm-1": 151, "symmetry": "Ag", "relative_intensity": null, "raman_active": true, "kinetic_energy": "O 63%, C 24%"}, {"frequency_cm-1": 160, "symmetry": "Bg", "relative_intensity": null, "raman_active": true, "kinetic_energy": "C 54%, H 38%"}, {"frequency_cm-1": 165, "symmetry": "Au (∥ b)", "relative_intensity": 0, "raman_active": false, "kinetic_energy": "C 44%, O 44%", "motion": "shifts C₄H₇O₂ groups"}, {"frequency_cm-1": 167, "symmetry": "Bu (⊥ b)", "relative_intensity": 1, "raman_active": false, "kinetic_energy": "C 51%, H 27%, O 21%", "motion": "bends C₄H₇O₂ groups"}, {"frequency_cm-1": 176, "symmetry": "Ag", "relative_intensity": null, "raman_active": true, "kinetic_energy": "C 59%, H 31%", "motion": "bends C₄H₇O₂ groups"}, {"frequency_cm-1": 178, "symmetry": "Bg", "relative_intensity": null, "raman_active": true, "kinetic_energy": "O 57%, C 28%"}, {"frequency_cm-1": 187, "symmetry": "Ag", "relative_intensity": null, "raman_active": true, "kinetic_energy": "O 69%"}, {"frequency_cm-1": 199, "symmetry": "Au (∥ b)", "relative_intensity": 1, "raman_active": false, "kinetic_energy": "O 78%"}, {"frequency_cm-1": 207, "symmetry": "Bu (⊥ b)", "relative_intensity": 0, "raman_active": false, "kinetic_energy": "O 59%, C 26%", "motion": "bends C₄H₇O₂ groups"}, {"frequency_cm-1": 210, "symmetry": "Bg", "relative_intensity": null, "raman_active": true, "kinetic_energy": "O 69%, C 20%"}, {"frequency_cm-1": 221, "symmetry": "Au (∥ b)", "relative_intensity": 0, "raman_active": false, "kinetic_energy": "O 54%, C 26%", "motion": "bends C₄H₇O₂ groups"}, {"frequency_cm-1": 249, "symmetry": "Ag", "relative_intensity": null, "raman_active": true, "kinetic_energy": "O 44%, C 37%, H 16%", "motion": "bends C₄H₇O₂ groups"}, {"frequency_cm-1": 263, "symmetry": "Bg", "relative_intensity": null, "raman_active": true, "kinetic_energy": "O 51%, C 30%, H 16%", "motion": "bends C₄H₇O₂ groups"}, {"frequency_cm-1": 266, "symmetry": "Ag", "relative_intensity": null, "raman_active": true, "kinetic_energy": "H 89%", "motion": "bends C₄H₇O₂ groups"}, {"frequency_cm-1": 267, "symmetry": "Bg", "relative_intensity": null, "raman_active": true, "kinetic_energy": "H 89%", "motion": "bends C₄H₇O₂ groups"}, {"frequency_cm-1": 269, "symmetry": "Bu (⊥ b)", "relative_intensity": 0, "raman_active": false, "kinetic_energy": "O 71%, C 15%"}, {"frequency_cm-1": 281, "symmetry": "Bu (⊥ b)", "relative_intensity": 0, "raman_active": false, "kinetic_energy": "H 90%", "motion": "bends C₄H₇O₂ groups"}, {"frequency_cm-1": 282, "symmetry": "Au (∥ b)", "relative_intensity": 0, "raman_active": false, "kinetic_energy": "H 94%", "motion": "bends C₄H₇O₂ groups"}, {"frequency_cm-1": 338, "symmetry": "Bu (⊥ b)", "relative_intensity": 0, "raman_active": false, "kinetic_energy": "C 52%, H 22%, O 16%", "motion": "bends C₄H₇O₂ groups"}, {"frequency_cm-1": 343, "symmetry": "Bg", "relative_intensity": null, "raman_active": true, "kinetic_energy": "C 40%, Li 28%, H 16%", "motion": "bends C₄H₇O₂ groups"}, {"frequency_cm-1": 347, "symmetry": "Ag", "relative_intensity": null, "raman_active": true, "kinetic_energy": "Li 64%, C 17%"}, {"frequency_cm-1": 351, "symmetry": "Au (∥ b)", "relative_intensity": 2, "raman_active": false, "kinetic_energy": "C 42%, Li 24%, H 20%", "motion": "bends C₄H₇O₂ groups"}, {"frequency_cm-1": 376, "symmetry": "Ag", "relative_intensity": null, "raman_active": true, "kinetic_energy": "C 30%, O 29%, Li 29%", "motion": "bends C₄H₇O₂ groups"}, {"frequency_cm-1": 388, "symmetry": "Bg", "relative_intensity": null, "raman_active": true, "kinetic_energy": "Li 63%, O 20%"}, {"frequency_cm-1": 389, "symmetry": "Au (∥ b)", "relative_intensity": 0, "raman_active": false, "kinetic_energy": "Li 71%, O 19%"}, {"frequency_cm-1": 405, "symmetry": "Bu (⊥ b)", "relative_intensity": 30, "raman_active": false, "kinetic_energy": "Li 75%"}, {"frequency_cm-1": 427, "symmetry": "Au (∥ b)", "relative_intensity": 4, "raman_active": false, "kinetic_energy": "Li 48%, C 24%, O 17%"}, {"frequency_cm-1": 444, "symmetry": "Bg", "relative_intensity": null, "raman_active": true, "kinetic_energy": "Li 57%, O 19%"}, {"frequency_cm-1": 446, "symmetry": "Bu (⊥ b)", "relative_intensity": 2, "raman_active": false, "kinetic_energy": "Li 51%, O 24%"}, {"frequency_cm-1": 451, "symmetry": "Ag", "relative_intensity": null, "raman_active": true, "kinetic_energy": "Li 41%, O 27%, C 19%", "motion": "bends C₄H₇O₂ groups"}, {"frequency_cm-1": 465, "symmetry": "Ag", "relative_intensity": null, "raman_active": true, "kinetic_energy": "Li 77%"}, {"frequency_cm-1": 490, "symmetry": "Au (∥ b)", "relative_intensity": 29, "raman_active": false, "kinetic_energy": "Li 71%"}, {"frequency_cm-1": 514, "symmetry": "Bu (⊥ b)", "relative_intensity": 12, "raman_active": false, "kinetic_energy": "Li 75%"}, {"frequency_cm-1": 522, "symmetry": "Bg", "relative_intensity": null, "raman_active": true, "kinetic_energy": "Li 56%, O 25%"}, {"frequency_cm-1": 544, "symmetry": "Au (∥ b)", "relative_intensity": 0, "raman_active": false, "kinetic_energy": "Li 43%, O 35%"}, {"frequency_cm-1": 551, "symmetry": "Bu (⊥ b)", "relative_intensity": 14, "raman_active": false, "kinetic_energy": "Li 48%, O 28%"}, {"frequency_cm-1": 560, "symmetry": "Ag", "relative_intensity": null, "raman_active": true, "kinetic_energy": "Li 56%, O 25%"}, {"frequency_cm-1": 560, "symmetry": "Bg", "relative_intensity": null, "raman_active": true, "kinetic_energy": "Li 60%"}, {"frequency_cm-1": 621, "symmetry": "Au (∥ b)", "relative_intensity": 4, "raman_active": false, "kinetic_energy": "C 39%, H 31%, O 28%", "motion": "bends C₄H₇O₂ groups"}, {"frequency_cm-1": 623, "symmetry": "Bu (⊥ b)", "relative_intensity": 10, "raman_active": false, "kinetic_energy": "C 38%, O 30%, H 27%", "motion": "bends C₄H₇O₂ groups"}, {"frequency_cm-1": 628, "symmetry": "Ag", "relative_intensity": null, "raman_active": true, "kinetic_energy": "C 39%, O 30%, H 29%", "motion": "bends C₄H₇O₂ groups"}, {"frequency_cm-1": 633, "symmetry": "Bg", "relative_intensity": null, "raman_active": true, "kinetic_energy": "O 34%, C 31%, H 25%", "motion": "bends C₄H₇O₂ groups"}, {"frequency_cm-1": 721, "symmetry": "Au (∥ b)", "relative_intensity": 5, "raman_active": false, "kinetic_energy": "O 42%, C 35%, H 22%", "motion": "bends C₄H₇O₂ groups"}, {"frequency_cm-1": 723, "symmetry": "Ag", "relative_intensity": null, "raman_active": true, "kinetic_energy": "O 40%, C 33%, H 26%", "motion": "bends C₄H₇O₂ groups"}, {"frequency_cm-1": 723, "symmetry": "Bu (⊥ b)", "relative_intensity": 3, "raman_active": false, "kinetic_energy": "O 41%, C 35%, H 24%", "motion": "bends C₄H₇O₂ groups"}, {"frequency_cm-1": 726, "symmetry": "Bg", "relative_intensity": null, "raman_active": true, "kinetic_energy": "O 35%, C 33%, H 31%", "motion": "bends C₄H₇O₂ groups"}, {"frequency_cm-1": 754, "symmetry": "Bu (⊥ b)", "relative_intensity": 4, "raman_active": false, "kinetic_energy": "H 69%, C 24%", "motion": "bends C₄H₇O₂ groups"}, {"frequency_cm-1": 755, "symmetry": "Au (∥ b)", "relative_intensity": 0, "raman_active": false, "kinetic_energy": "H 70%, C 23%", "motion": "bends C₄H₇O₂ groups"}, {"frequency_cm-1": 758, "symmetry": "Bg", "relative_intensity": null, "raman_active": true, "kinetic_energy": "H 63%, C 27%", "motion": "bends C₄H₇O₂ groups"}, {"frequency_cm-1": 759, "symmetry": "Ag", "relative_intensity": null, "raman_active": true, "kinetic_energy": "H 67%, C 25%", "motion": "bends C₄H₇O₂ groups"}, {"frequency_cm-1": 878, "symmetry": "Bu (⊥ b)", "relative_intensity": 0, "raman_active": false, "kinetic_energy": "H 70%, C 27%", "motion": "bends C₄H₇O₂ groups"}, {"frequency_cm-1": 881, "symmetry": "Ag", "relative_intensity": null, "raman_active": true, "kinetic_energy": "H 70%, C 27%", "motion": "bends C₄H₇O₂ groups"}, {"frequency_cm-1": 881, "symmetry": "Bg", "relative_intensity": null, "raman_active": true, "kinetic_energy": "H 69%, C 27%", "motion": "bends C₄H₇O₂ groups"}, {"frequency_cm-1": 882, "symmetry": "Au (∥ b)", "relative_intensity": 0, "raman_active": false, "kinetic_energy": "H 69%, C 27%", "motion": "bends C₄H₇O₂ groups"}, {"frequency_cm-1": 904, "symmetry": "Au (∥ b)", "relative_intensity": 0, "raman_active": false, "kinetic_energy": "H 49%, C 41%", "motion": "bends C₄H₇O₂ groups"}, {"frequency_cm-1": 906, "symmetry": "Ag", "relative_intensity": null, "raman_active": true, "kinetic_energy": "H 48%, C 41%", "motion": "bends C₄H₇O₂ groups"}, {"frequency_cm-1": 908, "symmetry": "Bu (⊥ b)", "relative_intensity": 2, "raman_active": false, "kinetic_energy": "H 47%, C 42%", "motion": "bends C₄H₇O₂ groups"}, {"frequency_cm-1": 911, "symmetry": "Bg", "relative_intensity": null, "raman_active": true, "kinetic_energy": "H 46%, C 42%", "motion": "bends C₄H₇O₂ groups"}, {"frequency_cm-1": 964, "symmetry": "Ag", "relative_intensity": null, "raman_active": true, "kinetic_energy": "C 47%, O 34%, H 19%", "motion": "stretches C–C"}, {"frequency_cm-1": 966, "symmetry": "Au (∥ b)", "relative_intensity": 0, "raman_active": false, "kinetic_energy": "C 46%, O 36%, H 17%", "motion": "stretches C–C"}, {"frequency_cm-1": 968, "symmetry": "Bu (⊥ b)", "relative_intensity": 0, "raman_active": false, "kinetic_energy": "C 47%, O 35%, H 17%", "motion": "stretches C–C"}, {"frequency_cm-1": 968, "symmetry": "Bg", "relative_intensity": null, "raman_active": true, "kinetic_energy": "C 46%, O 35%, H 18%", "motion": "stretches C–C"}, {"frequency_cm-1": 1051, "symmetry": "Bg", "relative_intensity": null, "raman_active": true, "kinetic_energy": "C 64%, H 35%", "motion": "stretches C–C antisymmetrically"}, {"frequency_cm-1": 1051, "symmetry": "Ag", "relative_intensity": null, "raman_active": true, "kinetic_energy": "C 64%, H 35%", "motion": "stretches C–C antisymmetrically"}, {"frequency_cm-1": 1052, "symmetry": "Au (∥ b)", "relative_intensity": 0, "raman_active": false, "kinetic_energy": "C 64%, H 34%", "motion": "stretches C–C antisymmetrically"}, {"frequency_cm-1": 1053, "symmetry": "Bu (⊥ b)", "relative_intensity": 0, "raman_active": false, "kinetic_energy": "C 64%, H 35%", "motion": "stretches C–C antisymmetrically"}, {"frequency_cm-1": 1109, "symmetry": "Bu (⊥ b)", "relative_intensity": 0, "raman_active": false, "kinetic_energy": "H 58%, C 40%", "motion": "bends C₄H₇O₂ groups"}, {"frequency_cm-1": 1110, "symmetry": "Au (∥ b)", "relative_intensity": 2, "raman_active": false, "kinetic_energy": "H 59%, C 38%", "motion": "bends C₄H₇O₂ groups"}, {"frequency_cm-1": 1111, "symmetry": "Bg", "relative_intensity": null, "raman_active": true, "kinetic_energy": "H 57%, C 40%", "motion": "bends C₄H₇O₂ groups"}, {"frequency_cm-1": 1111, "symmetry": "Ag", "relative_intensity": null, "raman_active": true, "kinetic_energy": "H 58%, C 39%", "motion": "bends C₄H₇O₂ groups"}, {"frequency_cm-1": 1119, "symmetry": "Au (∥ b)", "relative_intensity": 0, "raman_active": false, "kinetic_energy": "C 62%, H 37%"}, {"frequency_cm-1": 1121, "symmetry": "Ag", "relative_intensity": null, "raman_active": true, "kinetic_energy": "C 61%, H 38%"}, {"frequency_cm-1": 1121, "symmetry": "Bu (⊥ b)", "relative_intensity": 0, "raman_active": false, "kinetic_energy": "C 60%, H 39%"}, {"frequency_cm-1": 1125, "symmetry": "Bg", "relative_intensity": null, "raman_active": true, "kinetic_energy": "C 60%, H 39%"}, {"frequency_cm-1": 1244, "symmetry": "Bg", "relative_intensity": null, "raman_active": true, "kinetic_energy": "H 73%, C 26%", "motion": "bends C₄H₇O₂ groups"}, {"frequency_cm-1": 1244, "symmetry": "Au (∥ b)", "relative_intensity": 0, "raman_active": false, "kinetic_energy": "H 73%, C 27%", "motion": "bends C₄H₇O₂ groups"}, {"frequency_cm-1": 1247, "symmetry": "Bu (⊥ b)", "relative_intensity": 1, "raman_active": false, "kinetic_energy": "H 73%, C 26%", "motion": "bends C₄H₇O₂ groups"}, {"frequency_cm-1": 1250, "symmetry": "Ag", "relative_intensity": null, "raman_active": true, "kinetic_energy": "H 73%, C 26%", "motion": "bends C₄H₇O₂ groups"}, {"frequency_cm-1": 1277, "symmetry": "Ag", "relative_intensity": null, "raman_active": true, "kinetic_energy": "H 68%, C 27%", "motion": "bends C₄H₇O₂ groups"}, {"frequency_cm-1": 1279, "symmetry": "Bu (⊥ b)", "relative_intensity": 4, "raman_active": false, "kinetic_energy": "H 68%, C 27%", "motion": "bends C₄H₇O₂ groups"}, {"frequency_cm-1": 1280, "symmetry": "Bg", "relative_intensity": null, "raman_active": true, "kinetic_energy": "H 68%, C 27%", "motion": "bends C₄H₇O₂ groups"}, {"frequency_cm-1": 1283, "symmetry": "Au (∥ b)", "relative_intensity": 0, "raman_active": false, "kinetic_energy": "H 70%, C 26%", "motion": "bends C₄H₇O₂ groups"}, {"frequency_cm-1": 1312, "symmetry": "Au (∥ b)", "relative_intensity": 0, "raman_active": false, "kinetic_energy": "H 90%", "motion": "bends C₄H₇O₂ groups"}, {"frequency_cm-1": 1315, "symmetry": "Bg", "relative_intensity": null, "raman_active": true, "kinetic_energy": "H 90%", "motion": "bends C₄H₇O₂ groups"}, {"frequency_cm-1": 1320, "symmetry": "Bu (⊥ b)", "relative_intensity": 2, "raman_active": false, "kinetic_energy": "H 91%", "motion": "bends C₄H₇O₂ groups"}, {"frequency_cm-1": 1321, "symmetry": "Ag", "relative_intensity": null, "raman_active": true, "kinetic_energy": "H 92%", "motion": "bends C₄H₇O₂ groups"}, {"frequency_cm-1": 1362, "symmetry": "Ag", "relative_intensity": null, "raman_active": true, "kinetic_energy": "H 58%, C 39%", "motion": "bends C₄H₇O₂ groups"}, {"frequency_cm-1": 1364, "symmetry": "Bg", "relative_intensity": null, "raman_active": true, "kinetic_energy": "H 59%, C 38%", "motion": "bends C₄H₇O₂ groups"}, {"frequency_cm-1": 1365, "symmetry": "Bu (⊥ b)", "relative_intensity": 2, "raman_active": false, "kinetic_energy": "H 60%, C 37%", "motion": "bends C₄H₇O₂ groups"}, {"frequency_cm-1": 1368, "symmetry": "Au (∥ b)", "relative_intensity": 0, "raman_active": false, "kinetic_energy": "H 60%, C 37%", "motion": "bends C₄H₇O₂ groups"}, {"frequency_cm-1": 1387, "symmetry": "Ag", "relative_intensity": null, "raman_active": true, "kinetic_energy": "H 80%, C 20%", "motion": "bends C₄H₇O₂ groups"}, {"frequency_cm-1": 1387, "symmetry": "Au (∥ b)", "relative_intensity": 0, "raman_active": false, "kinetic_energy": "H 80%, C 20%", "motion": "bends C₄H₇O₂ groups"}, {"frequency_cm-1": 1388, "symmetry": "Bu (⊥ b)", "relative_intensity": 0, "raman_active": false, "kinetic_energy": "H 79%, C 21%", "motion": "bends C₄H₇O₂ groups"}, {"frequency_cm-1": 1398, "symmetry": "Bg", "relative_intensity": null, "raman_active": true, "kinetic_energy": "H 80%, C 20%", "motion": "bends C₄H₇O₂ groups"}, {"frequency_cm-1": 1434, "symmetry": "Bu (⊥ b)", "relative_intensity": 29, "raman_active": false, "kinetic_energy": "H 59%, C 30%", "motion": "bends C₄H₇O₂ groups"}, {"frequency_cm-1": 1434, "symmetry": "Bg", "relative_intensity": null, "raman_active": true, "kinetic_energy": "H 86%", "motion": "bends C₄H₇O₂ groups"}, {"frequency_cm-1": 1435, "symmetry": "Ag", "relative_intensity": null, "raman_active": true, "kinetic_energy": "H 87%", "motion": "bends C₄H₇O₂ groups"}, {"frequency_cm-1": 1436, "symmetry": "Au (∥ b)", "relative_intensity": 23, "raman_active": false, "kinetic_energy": "H 76%, C 19%", "motion": "bends C₄H₇O₂ groups"}, {"frequency_cm-1": 1445, "symmetry": "Bu (⊥ b)", "relative_intensity": 40, "raman_active": false, "kinetic_energy": "C 40%, H 40%, O 19%"}, {"frequency_cm-1": 1447, "symmetry": "Bg", "relative_intensity": null, "raman_active": true, "kinetic_energy": "C 62%, O 29%", "motion": "stretches C–O symmetrically"}, {"frequency_cm-1": 1454, "symmetry": "Ag", "relative_intensity": null, "raman_active": true, "kinetic_energy": "C 61%, O 30%", "motion": "stretches C–O symmetrically"}, {"frequency_cm-1": 1456, "symmetry": "Au (∥ b)", "relative_intensity": 9, "raman_active": false, "kinetic_energy": "C 53%, O 26%, H 21%", "motion": "stretches C–O symmetrically"}, {"frequency_cm-1": 1470, "symmetry": "Ag", "relative_intensity": null, "raman_active": true, "kinetic_energy": "H 96%", "motion": "bends C₄H₇O₂ groups"}, {"frequency_cm-1": 1473, "symmetry": "Bu (⊥ b)", "relative_intensity": 0, "raman_active": false, "kinetic_energy": "H 94%", "motion": "bends C₄H₇O₂ groups"}, {"frequency_cm-1": 1476, "symmetry": "Au (∥ b)", "relative_intensity": 0, "raman_active": false, "kinetic_energy": "H 95%", "motion": "bends C₄H₇O₂ groups"}, {"frequency_cm-1": 1478, "symmetry": "Bg", "relative_intensity": null, "raman_active": true, "kinetic_energy": "H 95%", "motion": "bends C₄H₇O₂ groups"}, {"frequency_cm-1": 1483, "symmetry": "Au (∥ b)", "relative_intensity": 0, "raman_active": false, "kinetic_energy": "H 94%", "motion": "bends C₄H₇O₂ groups"}, {"frequency_cm-1": 1485, "symmetry": "Ag", "relative_intensity": null, "raman_active": true, "kinetic_energy": "H 96%", "motion": "bends C₄H₇O₂ groups"}, {"frequency_cm-1": 1487, "symmetry": "Bg", "relative_intensity": null, "raman_active": true, "kinetic_energy": "H 93%", "motion": "bends C₄H₇O₂ groups"}, {"frequency_cm-1": 1489, "symmetry": "Au (∥ b)", "relative_intensity": 6, "raman_active": false, "kinetic_energy": "H 93%", "motion": "bends C₄H₇O₂ groups"}, {"frequency_cm-1": 1490, "symmetry": "Ag", "relative_intensity": null, "raman_active": true, "kinetic_energy": "H 91%", "motion": "bends C₄H₇O₂ groups"}, {"frequency_cm-1": 1493, "symmetry": "Bu (⊥ b)", "relative_intensity": 2, "raman_active": false, "kinetic_energy": "H 96%", "motion": "bends C₄H₇O₂ groups"}, {"frequency_cm-1": 1494, "symmetry": "Bg", "relative_intensity": null, "raman_active": true, "kinetic_energy": "H 97%", "motion": "bends C₄H₇O₂ groups"}, {"frequency_cm-1": 1499, "symmetry": "Bu (⊥ b)", "relative_intensity": 0, "raman_active": false, "kinetic_energy": "H 93%", "motion": "bends C₄H₇O₂ groups"}, {"frequency_cm-1": 1558, "symmetry": "Ag", "relative_intensity": null, "raman_active": true, "kinetic_energy": "C 69%, O 26%", "motion": "stretches C–O antisymmetrically"}, {"frequency_cm-1": 1570, "symmetry": "Bu (⊥ b)", "relative_intensity": 43, "raman_active": false, "kinetic_energy": "C 71%, O 25%", "motion": "stretches C–O antisymmetrically"}, {"frequency_cm-1": 1592, "symmetry": "Au (∥ b)", "relative_intensity": 100, "raman_active": false, "kinetic_energy": "C 70%, O 25%", "motion": "stretches C–O antisymmetrically"}, {"frequency_cm-1": 1592, "symmetry": "Bg", "relative_intensity": null, "raman_active": true, "kinetic_energy": "C 66%, O 26%", "motion": "stretches C–O antisymmetrically"}, {"frequency_cm-1": 2997, "symmetry": "Bu (⊥ b)", "relative_intensity": 2, "raman_active": false, "kinetic_energy": "H 94%", "motion": "stretches C–H"}, {"frequency_cm-1": 2997, "symmetry": "Ag", "relative_intensity": null, "raman_active": true, "kinetic_energy": "H 94%", "motion": "stretches C–H"}, {"frequency_cm-1": 2997, "symmetry": "Au (∥ b)", "relative_intensity": 1, "raman_active": false, "kinetic_energy": "H 94%", "motion": "stretches C–H"}, {"frequency_cm-1": 2998, "symmetry": "Bg", "relative_intensity": null, "raman_active": true, "kinetic_energy": "H 94%", "motion": "stretches C–H"}, {"frequency_cm-1": 3005, "symmetry": "Ag", "relative_intensity": null, "raman_active": true, "kinetic_energy": "H 97%", "motion": "stretches C–H symmetrically"}, {"frequency_cm-1": 3007, "symmetry": "Bu (⊥ b)", "relative_intensity": 5, "raman_active": false, "kinetic_energy": "H 96%", "motion": "stretches C–H symmetrically"}, {"frequency_cm-1": 3007, "symmetry": "Au (∥ b)", "relative_intensity": 0, "raman_active": false, "kinetic_energy": "H 96%", "motion": "stretches C–H symmetrically"}, {"frequency_cm-1": 3008, "symmetry": "Bg", "relative_intensity": null, "raman_active": true, "kinetic_energy": "H 96%", "motion": "stretches C–H symmetrically"}, {"frequency_cm-1": 3012, "symmetry": "Ag", "relative_intensity": null, "raman_active": true, "kinetic_energy": "H 95%", "motion": "stretches C–H symmetrically"}, {"frequency_cm-1": 3012, "symmetry": "Bg", "relative_intensity": null, "raman_active": true, "kinetic_energy": "H 95%", "motion": "stretches C–H symmetrically"}, {"frequency_cm-1": 3013, "symmetry": "Au (∥ b)", "relative_intensity": 8, "raman_active": false, "kinetic_energy": "H 95%", "motion": "stretches C–H symmetrically"}, {"frequency_cm-1": 3013, "symmetry": "Bu (⊥ b)", "relative_intensity": 0, "raman_active": false, "kinetic_energy": "H 95%", "motion": "stretches C–H symmetrically"}, {"frequency_cm-1": 3044, "symmetry": "Ag", "relative_intensity": null, "raman_active": true, "kinetic_energy": "H 91%", "motion": "stretches C–H antisymmetrically"}, {"frequency_cm-1": 3044, "symmetry": "Bg", "relative_intensity": null, "raman_active": true, "kinetic_energy": "H 91%", "motion": "stretches C–H antisymmetrically"}, {"frequency_cm-1": 3044, "symmetry": "Bu (⊥ b)", "relative_intensity": 0, "raman_active": false, "kinetic_energy": "H 91%", "motion": "stretches C–H antisymmetrically"}, {"frequency_cm-1": 3044, "symmetry": "Au (∥ b)", "relative_intensity": 0, "raman_active": false, "kinetic_energy": "H 91%", "motion": "stretches C–H antisymmetrically"}, {"frequency_cm-1": 3073, "symmetry": "Au (∥ b)", "relative_intensity": 0, "raman_active": false, "kinetic_energy": "H 91%", "motion": "stretches C–H antisymmetrically"}, {"frequency_cm-1": 3075, "symmetry": "Bg", "relative_intensity": null, "raman_active": true, "kinetic_energy": "H 91%", "motion": "stretches C–H antisymmetrically"}, {"frequency_cm-1": 3076, "symmetry": "Bu (⊥ b)", "relative_intensity": 8, "raman_active": false, "kinetic_energy": "H 91%", "motion": "stretches C–H antisymmetrically"}, {"frequency_cm-1": 3076, "symmetry": "Ag", "relative_intensity": null, "raman_active": true, "kinetic_energy": "H 91%", "motion": "stretches C–H antisymmetrically"}, {"frequency_cm-1": 3082, "symmetry": "Bu (⊥ b)", "relative_intensity": 6, "raman_active": false, "kinetic_energy": "H 91%", "motion": "stretches C–H antisymmetrically"}, {"frequency_cm-1": 3083, "symmetry": "Ag", "relative_intensity": null, "raman_active": true, "kinetic_energy": "H 91%", "motion": "stretches C–H antisymmetrically"}, {"frequency_cm-1": 3085, "symmetry": "Au (∥ b)", "relative_intensity": 4, "raman_active": false, "kinetic_energy": "H 91%", "motion": "stretches C–H antisymmetrically"}, {"frequency_cm-1": 3086, "symmetry": "Bg", "relative_intensity": null, "raman_active": true, "kinetic_energy": "H 91%", "motion": "stretches C–H antisymmetrically"}, {"frequency_cm-1": 3092, "symmetry": "Ag", "relative_intensity": null, "raman_active": true, "kinetic_energy": "H 91%", "motion": "stretches C–H antisymmetrically"}, {"frequency_cm-1": 3093, "symmetry": "Au (∥ b)", "relative_intensity": 3, "raman_active": false, "kinetic_energy": "H 91%", "motion": "stretches C–H antisymmetrically"}, {"frequency_cm-1": 3093, "symmetry": "Bg", "relative_intensity": null, "raman_active": true, "kinetic_energy": "H 91%", "motion": "stretches C–H antisymmetrically"}, {"frequency_cm-1": 3095, "symmetry": "Bu (⊥ b)", "relative_intensity": 2, "raman_active": false, "kinetic_energy": "H 91%", "motion": "stretches C–H antisymmetrically"}]}, "structure": {"cell": {"a": 11.589, "b": 4.889, "c": 8.596, "beta": 93.14}, "sites": [["Li", "4e", 0.0013, 0.0983, 0.1442], ["H", "4e", 0.1632, 0.139, 0.3812], ["H", "4e", 0.2428, 0.2297, 0.5506], ["H", "4e", 0.272, 0.7019, 0.363], ["H", "4e", 0.3504, 0.7248, 0.038], ["H", "4e", 0.3537, 0.1225, 0.2408], ["H", "4e", 0.4304, 0.2017, 0.4178], ["H", "4e", 0.4667, 0.5934, 0.8126], ["C", "4e", 0.1207, 0.5891, 0.0781], ["C", "4e", 0.2097, 0.0528, 0.4847], ["C", "4e", 0.3075, 0.6301, 0.9348], ["C", "4e", 0.3947, 0.0332, 0.3466], ["O", "4e", 0.0714, 0.048, 0.6805], ["O", "4e", 0.0971, 0.6639, 0.5486]], "relaxed_in": "r²SCAN+rVV10", "starting_structure": "a measured one from the Crystallography Open Database"}, "ground_state": {"method": "r²SCAN+rVV10", "program": "dft", "energy_above_hull_meV_per_atom": 56, "magnetic_order": "none"}, "notes_on_the_results": {"notes": ["The Born charges, as means over directions and each element's atoms, are 1.08 for Li, −0.01 for H, 0.44 for C and −1.37 for O. A line's dipole needn't follow from the mean Born charges, since their principal values run from −0.51 to 2.65 for C and from −2.35 to −0.73 for O.", "The lowest vibration at Γ, at 43 cm⁻¹, is too near zero to tell whether the crystal would distort.", "The remaining notes are on the crystal's structure and ground state.", "Its volume ends 5% smaller than in the measured structure from which it began. The calculation leaves out thermal and zero-point expansion."]}, "run_times": {"this_property": ["r²SCAN+rVV10 finite-difference Γ-point phonons with their ground state (56 atoms, 24 k-points): 11 min on 16 vCPUs (Intel Xeon).", "r²SCAN DFPT permittivity and Born charges with their ground state (56 atoms, 24 k-points, further k-points of its own for the field's response): 18 s on 16 vCPUs (Intel Xeon).", "Together these used 2.9 vCPU-hours."]}}